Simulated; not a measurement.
{"formula": "Sn5AsTe4", "space_group": "I4", "property": "orbital make-up of the electronic states", "method": {"name": "r²SCAN+rVV10, with Löwdin's projections of the states", "program": "our DFT code", "known_error": "In our tests on 61 crystals, our DFT code and VASP agreed within 0.05 eV on a centre and 1 point on a share nine times in ten, but another choice of orbitals often changes a share by 10 to 60% of itself, and typically moves a centre by 0.1 eV, or by 0.3 for an early metal's d and 0.7 for a metal's p."}, "notes": ["Our DFT code projects the states on free atoms' orbitals, made orthogonal by Löwdin's method, and our own script averages over energy, so counts and shares are approximate.", "A shell's centre is the mean energy of the middle 80% of its filled states, over all its element's atoms, and its marks are the means around their 10% and 90% points. Its count includes its share of the bonds, so a formally empty shell has one too.", "Energies are from the Fermi level, and states are counted down to −17 eV. A shell may have gaps between its marks, so its centre is a mean and needn't be a level. Weight in a distant band can pull a mark far out, and the centre too.", "Densities of states are of both spins, and are converged to about 5%, except beside narrow peaks and in dips. Those at the Fermi level are averaged over about 0.1 eV, so beside a steep edge they take in its tail.", "The rest of the states lies in shells that aren't named, such as most elements' outer s, or in no orbital, as between the atoms.", "These states are calculated without spin–orbit coupling, which would split Sn 5p and Te 5p."], "values": {"filled_shells": {"Sn 5s": {"electrons_per_atom": 1.8, "centre_eV": -6.25, "lower_mark_eV": -9.6, "upper_mark_eV": -1.0}, "Sn 5p": {"electrons_per_atom": 2.0, "centre_eV": null, "lower_mark_eV": null, "upper_mark_eV": -0.9}, "As 4s": {"electrons_per_atom": 1.7, "centre_eV": -10.58, "lower_mark_eV": -12.0, "upper_mark_eV": -5.4}, "As 4p": {"electrons_per_atom": 3.6, "centre_eV": -2.88, "lower_mark_eV": -7.2, "upper_mark_eV": -0.6}, "Te 5s": {"electrons_per_atom": 1.8, "centre_eV": -11.38, "lower_mark_eV": -12.3, "upper_mark_eV": -7.2}, "Te 5p": {"electrons_per_atom": 4.3, "centre_eV": -2.95, "lower_mark_eV": -6.5, "upper_mark_eV": -0.8}}, "states_at_the_fermi_level_per_eV_per_atom": 0.35, "mean_states_per_eV_per_atom_in_ranges_from_the_fermi_level": {"−1.5 to 0 eV": 0.48, "−0.3 to 0 eV": 0.48, "0 to 0.3 eV": 0.28, "0 to 1.5 eV": 0.25}, "shares_at_the_fermi_level_percent": {"Te 5p": 39, "Sn 5s": 23, "Sn 5p": 22, "As 4p": 10, "Te 5s": 2, "As 4s": 1, "the rest": 3}, "states_at_the_fermi_level_per_eV_per_atom_of_its_element": {"Sn 5s": 0.16, "Sn 5p": 0.16, "As 4s": 0.026, "As 4p": 0.35, "Te 5s": 0.018, "Te 5p": 0.35}}, "structure": {"cell": {"a": 9.792, "c": 6.248}, "sites": [["Sn", "2a", 0, 0, 0], ["Sn", "8c", 0.0955, 0.2787, 0.4648], ["As", "2a", 0, 0, 0.4471], ["Te", "8c", 0.0956, 0.3016, 0.9515]], "relaxed_in": "r²SCAN+rVV10", "starting_structure": "a calculated one from the Alexandria database"}, "ground_state": {"method": "r²SCAN+rVV10", "program": "our DFT code", "energy_above_hull_meV_per_atom": 26, "magnetic_order": "none"}, "notes_on_the_results": {"notes": ["Part of Sn 5p lies far down, among the s bands, which pull its lower mark down to −10.9 eV, and can pull its centre too, which comes out at −3.79 eV, so neither is given as a value.", "Within 1.5 eV of the Fermi level the density of states, per eV and atom and averaged over about 0.1 eV, is highest (0.78) at the upper end of that range. Unaveraged, it is under 0.002, as in a gap or a very light band, from about +0.58 to +0.83 eV."]}, "run_times": {"this_property": ["Our DFT code, r²SCAN+rVV10 single point with density of states (10 atoms, 7×7×7 k-mesh, 13×13×13 k-mesh for the density of states): 2.2 min on 16 vCPUs (Intel Xeon)."]}}